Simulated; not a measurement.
{"formula": "MgSeO4", "space_group": "Cmcm", "property": "lattice thermal conductivity", "of": {"temperature_K": 600}, "method": {"name": "the phonons' Boltzmann equation with three-phonon, four-phonon and isotope scattering, and wave-like tunnelling between branches, on forces from r²SCAN", "program": "The DFT code, phono3py 4.13 and FourPhonon 1.3, with our own scripts for the force constants", "known_error": "In our test of r²SCAN near 300 K on 44 crystals that are bonded in three dimensions, it lay typically 13% above single crystals' measured values and 50% above polycrystals', and one in ten was off by a factor of 2."}, "notes": ["The crystal is taken as perfectly ordered, and any mixing of its elements on one kind of site, as in a solid solution, would usually lower the conductivity, and greatly if their masses differ widely.", "The conductivity is a mean over directions, for the perfect lattice as it is at 0 K, whether or not that survives to this temperature.", "The force constants were fitted to the forces in 118 randomly displaced supercells, with Born charges found by perturbation theory with r²SCAN.", "The strongest bonds set the cubic forces' share, which says little of a loosely held atom.", "The carriers' medians are weighted by the heat that each mode carries, and that of the free path needn't be the product of the other two. These medians follow whichever modes still carry the heat, so more scattering can raise them.", "Branches are counted from the lowest at each wavevector.", "The phonons' mesh has 630 wavevectors, and a listed mode's share of the heat is that of all its equivalent wavevectors together. The modes nearest Γ also stand for the longer waves that the mesh misses, so their shares, and those of the lowest frequencies, depend on the mesh.", "Tunnelling between branches is in the conductivity, and is left out of the shares of the heat and of the medians.", "The grains' walls are taken to scatter every phonon. The values by axis within one grain have the bulk crystal's tunnelling.", "An element's sites are numbered in the order in which the structure lists them.", "Wavevectors q are in the reciprocal axes of the conventional cell.", "The remaining notes are on the crystal's structure and ground state.", "The gap in r²SCAN is typically 20 to 30% too narrow, by our tests."], "values": {"conductivity_W_per_m_K": 4.2, "conductivity_by_axis_W_per_m_K": {"a": 5.3, "b": 3.8, "c": 3.7}, "isotopically_pure_conductivity_W_per_m_K": 4.3, "conductivity_in_100_nm_grains_W_per_m_K": 3.6, "conductivity_by_axis_within_one_100_nm_grain_W_per_m_K": {"a": 4.5, "b": 3.1, "c": 3.2}, "frequency_below_which_heat_is_carried_in_100_nm_grains_cm-1": {"50%": 102, "90%": 259}, "percent_of_heat_by_the_lowest_three_branches_in_100_nm_grains": 60, "lattice_thermal_diffusivity_mm2_per_s": 1.4, "isochoric_heat_capacity_MJ_per_m3_K": 3.07, "heat_carriers": {"median_free_path_nm": 9.6, "median_speed_km_per_s": 3.1, "median_lifetime_ps": 3.2, "percent_of_heat_capacity_that_carries_half_the_heat": 1.9}, "frequency_below_which_heat_is_carried_cm-1": {"50%": 93, "90%": 236}, "percent_of_heat_by_frequency_cm-1": {"0 to 50": 20, "50 to 100": 35, "100 to 150": 19, "150 to 200": 10, "200 to 250": 7, "250 to 300": 2, "300 to 350": 2, "over 350": 5}, "percent_of_heat_by_branch": {"1": 25, "2": 18, "3": 23, "4": 6, "5": 4, "6": 3, "7 to 36": 21}, "modes_that_carry_the_most_heat": [{"branch": 3, "at": "q = (1/9, 0, 0)", "equivalent_wavevectors": 2, "frequency_cm-1": 50, "speed_km_per_s": 7.2, "lifetime_ps": 13, "percent_of_heat": 2.7}, {"branch": 3, "at": "q = (0, 1/5, 0)", "equivalent_wavevectors": 2, "frequency_cm-1": 44, "speed_km_per_s": 5.3, "lifetime_ps": 18, "percent_of_heat": 2.5}, {"branch": 3, "at": "q = (1/9, 1/5, 0)", "equivalent_wavevectors": 4, "frequency_cm-1": 65, "speed_km_per_s": 6.3, "lifetime_ps": 7.2, "percent_of_heat": 2.3}, {"branch": 1, "at": "q = (1/9, 0, 1/7)", "equivalent_wavevectors": 4, "frequency_cm-1": 35, "speed_km_per_s": 3.3, "lifetime_ps": 26, "percent_of_heat": 2.0}, {"branch": 1, "at": "q = (1/9, 1/5, 0)", "equivalent_wavevectors": 4, "frequency_cm-1": 38, "speed_km_per_s": 3.5, "lifetime_ps": 20, "percent_of_heat": 1.8}, {"branch": 3, "at": "q = (0, 0, 1/7)", "equivalent_wavevectors": 2, "frequency_cm-1": 36, "speed_km_per_s": 4.6, "lifetime_ps": 18, "percent_of_heat": 1.7}, {"branch": 2, "at": "q = (1/9, 1/5, 1/7)", "equivalent_wavevectors": 8, "frequency_cm-1": 48, "speed_km_per_s": 3.6, "lifetime_ps": 8.9, "percent_of_heat": 1.6}, {"branch": 3, "at": "q = (1/9, 1/5, 1/7)", "equivalent_wavevectors": 8, "frequency_cm-1": 75, "speed_km_per_s": 5.7, "lifetime_ps": 3.4, "percent_of_heat": 1.5}], "heat_capacity_weighted_anharmonic_linewidth_percent_of_frequency": 3.9, "cubic_forces_at_classical_thermal_displacements_percent_of_harmonic": 20, "four_phonon_percent_of_heat_carrying_phonons_scattering": 11, "tunnelling_percent_of_conductivity": 12}, "structure": {"cell": {"a": 5.441, "b": 8.197, "c": 6.504}, "sites": [["Mg", "4a", 0, 0, 0], ["Se", "4c", 0, 0.3517, 0.25], ["O", "8f", 0, 0.2444, 0.0406], ["O", "8g", 0.2472, 0.4717, 0.25]], "relaxed_in": "r²SCAN", "starting_structure": "a calculated one from the Materials Project"}, "ground_state": {"method": "r²SCAN", "program": "dft", "energy_above_hull_meV_per_atom": 0, "magnetic_order": "none"}, "notes_on_the_results": {"notes": ["The conductivity would be 11% higher without four-phonon scattering, and unchanged in the relaxation-time approximation.", "Our own correction for the longest sound waves, which phono3py's mesh samples poorly, gives 9% of the conductivity.", "Tunnelling isn't calculated again for the mean values without four-phonon scattering, with one isotope of each element and in grains, but is held at 0.51 W/(m K).", "By the fitted force constants, the lowest optical mode at Γ is 121 cm⁻¹, moving the atoms mostly along c, with 56% of its kinetic energy on Se and 44% on O (41% on O1); and the lowest mode of the waves that double the cell, at q = (1/2, 1/2, 0), is 91 cm⁻¹, moving the atoms mostly along b, with 48% of its kinetic energy on Se, 37% on O (21% on O1 and 16% on O2) and 15% on Mg.", "A separate calculation of its harmonic spectrum, by frozen waves, found no imaginary mode at its own wavevectors."]}, "run_times": {"this_property": ["Drawing of randomly displaced supercells: 2 s on 4 vCPUs (AMD EPYC).", "r²SCAN single point, 110 runs: from 9 s (36 atoms, 6 k-points) to 32 s (60 atoms, 6 k-points) on 4 vCPUs (AMD EPYC), summing to 37 min.", "r²SCAN single point, 12 runs: from 9 s (48 atoms, 12 k-points) to 15 s (60 atoms, 12 k-points) on 16 vCPUs (AMD EPYC), summing to 2.4 min.", "r²SCAN DFPT permittivity and Born charges with their ground state (12 atoms, 60 k-points, further k-points of its own for the field's response): 11 s on 16 vCPUs (AMD EPYC).", "phono3py and FourPhonon, phonon Boltzmann transport with three-phonon scattering and randomly sampled four-phonon processes, after a fit of force constants to given forces (12 atoms, 630 three-phonon q-points): 9.3 min on 16 vCPUs (AMD EPYC).", "Together these used 5.6 vCPU-hours."]}}